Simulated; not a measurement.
{"formula": "Sc12Fe6In", "space_group": "Im-3", "property": "Bader charges", "method": {"name": "r²SCAN, with Bader's analysis of the density", "program": "our DFT code", "known_error": "In our tests on over 100 crystals, our DFT code's and VASP's mean charges of an element differed by 0.01 e in the median, and by about 0.3 e at most, in perchlorates, where our DFT code's match a calculation with all the electrons."}, "notes": ["A Bader charge is not an oxidation state: in a salt it's usually smaller, and in an alloy it also counts how the atoms share the space.", "Our own script averages the atoms' charges, and gives any maximum of the density on a bond between two like atoms of a non-metal or metalloid to those atoms.", "Electrons between the atoms, as in an electride, count as an atom's unless the density has a maximum there.", "The remaining notes are on the crystal's structure and ground state.", "r²SCAN puts the magnetic metals Cr, Fe and Co too low in energy beside many of their compounds, so one that has been made can seem unstable, most of all where that element is among its competing phases.", "r²SCAN can give a metal moments that are too large, or that the real one lacks, and can choose the wrong order."], "values": {"mean_charges_e": {"Sc": 1.2, "Fe": -1.91, "In": -2.7}, "mean_basin_volumes_Å3": {"Sc": 14.6, "Fe": 26.2, "In": 42.7}, "electrons_outside_the_atoms_per_formula_unit": 0.22}, "structure": {"cell": {"a": 9.103}, "sites": [["Sc", "24g", 0, 0.194, 0.2927], ["Fe", "12e", 0.1178, 0, 0.5], ["In", "2a", 0, 0, 0]], "relaxed_in": "r²SCAN", "starting_structure": "a calculated one from the Alexandria database"}, "ground_state": {"method": "r²SCAN", "program": "our DFT code", "energy_above_hull_meV_per_atom": 103, "magnetic_order": "ferromagnetic"}, "notes_on_the_results": {"notes": ["The density has maxima away from the nuclei, whose 0.22 electrons per formula unit belong to no atom."]}, "run_times": {"this_property": ["Our DFT code, r²SCAN single point with Bader charges (19 atoms, 256 k-points, spin-polarised): 64 s on 16 vCPUs (Intel Xeon)."]}}